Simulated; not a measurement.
{"formula": "ZrVAs", "space_group": "Pnma", "property": "magnetic ground state among collinear orders", "method": {"name": "r²SCAN", "program": "dft", "known_error": "On metals of V to Ni other than oxides and halides in our tests, it told rightly whether a magnet has a net moment or is an antiferromagnet in 82 of 96, made strong magnets' net moments 14% too large on average, and gave moments to 13 of 22 that have no magnetic order. Its competing phases and elements may have used any of our builds. Put on one zero, their energies agreed within 0.13 meV per atom in nine of ten, but about one magnetic run in fifty ended in another state."}, "notes": ["The moments are spins alone, and a site's is that within a sphere whose radius is about 0.4 of its atom's shortest bond.", "Plain r²SCAN's moments in the antiferromagnetic metals that we tested were about right where the measured ones are large, but 1 to 2 μB too high where those are about 2 μB or less. Plain r²SCAN also gives moments, small or large, to many metals that have no magnetic order."], "caution": "Some of these results are doubtful; see the notes after them.", "values": {"magnetic_order": "antiferromagnetic", "kind_of_order_is_decided_in_this_method": true, "net_moment_μB_per_formula_unit": 0.0, "site_moments_μB": {"Zr": [0.12, -0.12], "V": [1.12, -1.12]}, "list_of_orders": [{"order": "the ground state's order (spins opposed in all of the V–V pairs at 2.64 Å)", "energy_meV_per_magnetic_atom": -11.3}, {"order": "no moments", "energy_meV_per_magnetic_atom": 0}]}, "structure": {"cell": {"a": 6.801, "b": 3.614, "c": 8.146}, "sites": [["Zr", "4c", 0.0415, 0.25, 0.1686], ["V", "4c", 0.1268, 0.25, 0.5587], ["As", "4c", 0.2577, 0.25, 0.8622]], "relaxed_in": "r²SCAN", "starting_structure": "a calculated one from the Open Quantum Materials Database"}, "ground_state": {"method": "r²SCAN", "program": "dft", "energy_above_hull_meV_per_atom": 6}, "notes_on_the_results": {"notes": ["By their coarse meshes of k-points, the list's energies can be several meV off.", "The crystal lies 6 meV per atom above another structure of this formula, one from our own calculations in space group I4/mmm.", "Spins are opposed in all of the V–V pairs at 2.68 Å and in none at 3.61 Å. The spins form alternating (010) layers, 1.8 Å apart. Only some starts reach its moments, and DFT often gives such a metal moments that the real one lacks, so this one's may not be real.", "This is the lowest state found from 15 collinear starts. The list's distances and energies, per V, are from rougher runs with fewer k-points, on the structure relaxed from parallel spins. With the two compared states relaxed and with the full k-points, this state lies 18.1 meV per V below the state without moments."]}}